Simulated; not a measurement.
{"subject": "Diffusion of Br along the coincidence interface of Rh(111) with β-Si3N4(0001)", "series": ["Solutes and the host's own atoms diffusing along the coincidence interface of Rh(111) with β-Si3N4(0001), in which the moving element changes", "Diffusion of Br along interfaces of Rh (fcc), in which the liner or cap changes"], "method": "Plane-wave PAW r²SCAN, at a cutoff of 510 eV, with no spin–orbit coupling, zero-point energy, tunnelling or entropy. The periodic cell has 293 sites and one defect, 13.4 Å from its images. Its size is fixed, as are the atoms at its second interface, 10.7 Å away through the Rh and 12.0 Å on the other side. The perfect crystal's cell has 108 sites, and meshes that are about as dense. A learned potential proposed the defect's forms and the hops between them, some of several atoms at once, from 4.4 Å into the Rh, where heights are negative, to 1.0 Å beyond the interface. The guest wasn't tried on the sites of the Si3N4 or inside that, where it may lie lower. An optimiser of ours then relaxed on r²SCAN's forces the forms that might be lowest, and the forms and saddles of the lowest routes, aiming at 0.03 eV/Å, on 2 k-points and with a Gaussian smearing of 0.25 eV. Those runs had no spin. It passed by those of the host's hops that the potential, corrected by the case's DFT results, put about 0.3 eV or more under their route's top. Hops in which atoms pass from site to site in a ring round the cell were left out. Each relaxed hop was traced from end to end, in steps that move no atom by more than about 1 Å, so a short one may have no points but its ends and its top. No frequencies were calculated. Each energy is a single point on 19 k-points, with a search for lower electronic states, extrapolated from a smearing of 0.15 eV. There the program solves a few k-points and interpolates to the rest, and the search's trials take a coarser mesh. The other methods are such single points on r²SCAN's deciding structures, on 19 k-points, scaled to their own volume of Rh: PBEsol (480 eV, lengths × 0.9943) and RPBE (480 eV, lengths × 1.0142). Lengths, charges and moments are r²SCAN's. A route is a chain of hops that carries Br on without end, at least partly along the named direction, and its migration barrier is its highest point over that defect's lowest form. A guest and its vacancy or extra atom travel together, within about half the cell's width, so routes on which they part are left out. Each activation energy counts from the lowest state in its own cell, so where the interface binds the mover it can have a higher one than the crystal and still carry more. An activation energy adds the cost of forming that defect from the lowest state of Br in the same cell, with the host's atoms taken from or given to the perfect crystal.", "known_errors": "In random cases without a gap, a second search, twice as hard and on another potential, changed the easiest direction's value by 0.03 eV on average (2% of the mean value), and by over 0.1 eV in 4 of 32, and the other direction's by 0.02 eV on average (1% of the mean value), and by over 0.1 eV in 3 of 32. In tests, mostly of metals' grain boundaries, a new search in a cell of about twice the area changed the easiest direction's value by 0.15 eV on average (8% of the mean value), and by over 0.1 eV in 7 of 12, and the other direction's by 0.13 eV on average (6% of the mean value), and by over 0.1 eV in 3 of 11. One ordered boundary or interface at 0 K isn't a real one, which is more disordered and has many routes.", "lab_check": "This sort missed its lab check, of activation energies along wires' interfaces. Differences between liners or caps were off by 0.39 eV, or 128% of their measured size. Real liners and caps are often amorphous, and ours are crystals.", "clean_interface": {"method": "r²SCAN", "surface_cells_of_wire_and_partner": [25, 3], "angle_between_their_shortest_lattice_vectors_deg": 30.0, "wire_strain_percent": 0, "partner_principal_strains_percent": [2.0, 2.0], "wire_thickness_A": 10.7, "partner_thickness_A": 12.0, "wire_atoms_in_a_full_layer": 25, "wire_atoms_added_at_the_interface": 0, "wires_outer_layers": [{"atoms": 25, "spacing_from_the_partners_first_layer_A": 1.95}], "pairs_across_the_interface": {"Rh-N": {"shortest_A": 2.08, "within_2.56_A": {"pairs_per_nm2": 11.5, "mean_A": 2.2}}, "Rh-Si": {"shortest_A": 2.26, "within_3.04_A": {"pairs_per_nm2": 19.2, "mean_A": 2.67}}}, "work_of_separation_J_m2": 2.5, "work_of_parting_one_layer_within_the_wire_J_m2": 3.88, "found_by": "learned potentials' searches over translations and the number of the wire's atoms, with the lowest forms relaxed in r²SCAN. The orientation and termination were chosen, and the interface was kept sharp."}, "in_the_perfect_crystal": [{"defect": "Br on a site", "searched": {"PET-MAD": {"starts": 5, "forms": 1}, "r²SCAN": {"forms": 1}}, "forms": [{"form": "A", "Br": {"neighbours_A": {"Rh": [2.59, 2.6, 2.62, 2.63, 2.72, 2.74, 2.77, 2.78, 2.86, 2.88, 2.89, 2.91]}, "next_atom_beyond_those_A": 3.6, "Voronoi_volume_A3": 14.6, "from_the_nearest_Rh_site_A": 0.21, "Bader_charge_e": -0.17}, "over_the_lowest_form_eV": {"r²SCAN": 0.0}}], "lowest_form_over_the_lowest_state_of_Br_here_eV": {"r²SCAN": 0.0, "PBEsol": 0.0, "RPBE": 0.0}}, {"defect": "Br in place of Rh, with one Rh vacancy", "searched": {"PET-MAD": {"starts": 20, "forms": 5, "paths": 10}, "r²SCAN": {"forms": 2, "paths": 2, "further_tops_looked_at": 1}}, "forms": [{"form": "A", "Br": {"neighbours_A": {"Rh": [2.46, 2.46, 2.46, 2.47]}, "next_atom_beyond_those_A": 2.85, "Voronoi_volume_A3": 17.0, "from_the_nearest_Rh_site_A": 0.76, "Bader_charge_e": -0.17}, "emptiest_Rh_site_before_it_was_emptied": {"neighbours_A": {"Rh": [2.69, 2.69, 2.69, 2.69, 2.69, 2.69, 2.69, 2.69, 2.69, 2.69, 2.69, 2.69]}, "next_atom_beyond_those_A": 3.8, "Voronoi_volume_A3": 13.7}, "nearest_atom_to_that_site_now_A": 1.93, "Br_to_that_A": 1.93, "over_the_lowest_form_eV": {"r²SCAN": 0.0}}, {"form": "B", "Br": {"neighbours_A": {"Rh": [2.57, 2.57, 2.6, 2.61, 2.75, 2.75, 2.76, 2.76, 2.93, 2.93, 2.94, 2.94]}, "next_atom_beyond_those_A": 3.53, "Voronoi_volume_A3": 14.7, "from_the_nearest_Rh_site_A": 0.27, "Bader_charge_e": -0.17}, "emptiest_Rh_site_before_it_was_emptied": {"neighbours_A": {"Rh": [2.69, 2.69, 2.69, 2.69, 2.69, 2.69, 2.69, 2.69, 2.69, 2.69, 2.69, 2.69]}, "next_atom_beyond_those_A": 3.8, "Voronoi_volume_A3": 13.7}, "nearest_atom_to_that_site_now_A": 2.58, "Br_to_that_A": 4.43, "over_the_lowest_form_eV": {"r²SCAN": 1.02}}], "lowest_form_over_the_lowest_state_of_Br_here_eV": {"r²SCAN": 0.7, "PBEsol": 1.06, "RPBE": 0.72}, "main_hops": [{"hop": 1, "between_forms": ["A", "A"], "atoms_that_move_A": [["Br", 1.16]], "Br_at_the_top": {"neighbours_A": {"Rh": [2.42, 2.42, 2.42, 2.42]}, "next_atom_beyond_those_A": 3.04, "Voronoi_volume_A3": 17.6, "Bader_charge_e": -0.19}, "top_over_its_two_ends_eV": {"r²SCAN": [0.11, 0.11]}, "top_over_the_lowest_form_eV": {"r²SCAN": 0.11}}, {"hop": 2, "between_forms": ["A", "B"], "atoms_that_move_A": [["Rh", 2.56]], "Rh_at_the_top": {"neighbours_A": {"Rh": [2.43, 2.46, 2.48, 2.51, 2.78, 2.89, 2.97, 3.06], "Br": [2.99]}, "next_atom_beyond_those_A": 3.4, "Voronoi_volume_A3": 16.8, "Bader_charge_e": 0.08}, "top_over_its_two_ends_eV": {"r²SCAN": [2.19, 1.17]}, "top_over_the_lowest_form_eV": {"r²SCAN": 2.19}}], "lowest_route_in_any_direction": {"hops_in_a_repeat": 7, "repeat_A": 2.69, "highest_hop": 2, "migration_barrier_eV": {"r²SCAN": 2.19, "PBEsol": 2.26, "RPBE": 2.0}}}, {"defect": "Br as an interstitial, or on a site beside an interstitial Rh atom", "not_calculated": "The learned potential put this defect's forms, and any routes that it found, over 1 eV above another's."}], "at_the_interface": [{"defect": "Br on a site", "searched": {"PET-MAD": {"starts": 34, "forms": 18}, "r²SCAN": {"forms": 1}}, "forms": [{"form": "A", "Br": {"height_A": -0.97, "neighbours_A": {"Rh": [2.49, 2.49, 2.5, 2.78, 2.78, 2.79, 2.88, 2.89, 2.9], "N": [3.15, 3.16, 3.16, 3.22]}, "next_atom_beyond_those_A": 3.72, "Voronoi_volume_A3": 15.8, "from_the_nearest_Rh_site_A": 0.09, "Bader_charge_e": -0.2}, "over_the_lowest_form_eV": {"r²SCAN": 0.0}}], "lowest_form_over_the_lowest_state_of_Br_here_eV": {"r²SCAN": 0.03, "PBEsol": 0.0, "RPBE": 0.05}}, {"defect": "Br in place of Rh, with one Rh vacancy", "searched": {"PET-MAD": {"starts": 292, "forms": 237, "paths": 363}, "r²SCAN": {"forms": 18, "paths": 10, "further_tops_looked_at": 7}}, "forms": [{"form": "A", "Br": {"height_A": -0.91, "neighbours_A": {"Rh": [2.44, 2.44, 2.49]}, "next_atom_beyond_those_A": 2.91, "Voronoi_volume_A3": 19.8, "from_the_nearest_Rh_site_A": 1.03, "Bader_charge_e": -0.22}, "emptiest_Rh_site_before_it_was_emptied": {"height_A": -1.03, "neighbours_A": {"Rh": [2.61, 2.64, 2.66, 2.66, 2.69, 2.69, 2.69, 2.71, 2.72], "Si": [2.94], "N": [3.04, 3.05]}, "next_atom_beyond_those_A": 3.53, "Voronoi_volume_A3": 15.2}, "nearest_atom_to_that_site_now_A": 1.72, "Br_to_that_A": 1.72, "over_the_lowest_form_eV": {"r²SCAN": 0.0}}, {"form": "B", "Br": {"height_A": -0.96, "neighbours_A": {"Rh": [2.54, 2.57, 2.64, 2.66, 2.71, 2.8, 3.03], "N": [2.98, 3.12]}, "next_atom_beyond_those_A": 3.27, "Voronoi_volume_A3": 17.8, "from_the_nearest_Rh_site_A": 0.48, "Bader_charge_e": -0.21}, "emptiest_Rh_site_before_it_was_emptied": {"height_A": -0.85, "neighbours_A": {"N": [2.32, 2.78], "Si": [2.41, 2.8], "Rh": [2.55, 2.63, 2.66, 2.68, 2.71, 2.77, 2.85, 2.88, 2.94]}, "next_atom_beyond_those_A": 3.52, "Voronoi_volume_A3": 13.5}, "nearest_atom_to_that_site_now_A": 2.07, "Br_to_that_A": 2.07, "over_the_lowest_form_eV": {"r²SCAN": 0.14}}, {"form": "C", "Br": {"height_A": -0.83, "neighbours_A": {"Rh": [2.45, 2.48, 2.54, 2.57]}, "next_atom_beyond_those_A": 2.85, "Voronoi_volume_A3": 17.1, "from_the_nearest_Rh_site_A": 0.86, "Bader_charge_e": -0.18}, "emptiest_Rh_site_before_it_was_emptied": {"height_A": -1.17, "neighbours_A": {"Si": [2.26], "Rh": [2.57, 2.58, 2.63, 2.64, 2.65, 2.67, 2.67, 2.68, 2.88]}, "next_atom_beyond_those_A": 3.03, "Voronoi_volume_A3": 13.5}, "nearest_atom_to_that_site_now_A": 1.86, "Br_to_that_A": 3.88, "host_atoms_well_off_their_sites": 1, "over_the_lowest_form_eV": {"r²SCAN": 2.02}}, {"form": "D", "Br": {"height_A": -0.84, "neighbours_A": {"Rh": [2.43, 2.46, 2.52, 2.67]}, "next_atom_beyond_those_A": 2.99, "Voronoi_volume_A3": 18.3, "from_the_nearest_Rh_site_A": 1.32, "Bader_charge_e": -0.17}, "emptiest_Rh_site_before_it_was_emptied": {"height_A": -0.9, "neighbours_A": {"N": [2.08]}, "next_atom_beyond_those_A": 2.64, "Voronoi_volume_A3": 14.3}, "nearest_atom_to_that_site_now_A": 1.37, "Br_to_that_A": 1.37, "host_atoms_well_off_their_sites": 1, "over_the_lowest_form_eV": {"r²SCAN": 2.08}}], "lowest_form_over_the_lowest_state_of_Br_here_eV": {"r²SCAN": 0.0, "PBEsol": 0.23, "RPBE": 0.0}, "main_hops": [{"hop": 1, "between_forms": ["one that isn't listed", "one that isn't listed"], "atoms_that_move_A": [["Rh", 2.05], ["Br", 1.12]], "Br_at_the_top": {"height_A": -0.73, "neighbours_A": {"Rh": [2.38, 2.44, 2.55, 2.84, 2.88], "N": [2.71]}, "next_atom_beyond_those_A": 3.02, "Voronoi_volume_A3": 17.0, "Bader_charge_e": -0.19}, "top_over_the_lowest_form_eV": {"r²SCAN": 2.88}}, {"hop": 2, "between_forms": ["D", "C"], "atoms_that_move_A": [["Rh", 1.68], ["Br", 1.15], ["Rh", 0.94]], "Br_at_the_top": {"height_A": -0.9, "neighbours_A": {"Rh": [2.51, 2.64, 2.7, 2.76, 2.78, 2.81, 3.07, 3.21], "N": [2.85]}, "next_atom_beyond_those_A": 3.25, "Voronoi_volume_A3": 17.5, "Bader_charge_e": -0.24}, "top_over_its_two_ends_eV": {"r²SCAN": [0.92, 0.98]}, "top_over_the_lowest_form_eV": {"r²SCAN": 3.0}}], "lowest_route_along_[-101]": {"hops_in_a_repeat": 25, "repeat_A": {"[-101]": 6.72, "[1-21]": 11.63}, "highest_hop": 2, "migration_barrier_eV": {"r²SCAN": 3.0, "PBEsol": 2.82, "RPBE": 2.78}}, "lowest_route_along_[1-21]": {"hops_in_a_repeat": 25, "repeat_A": {"[-101]": 6.72, "[1-21]": 11.63}, "highest_hop": 2, "migration_barrier_eV": {"r²SCAN": 3.0, "PBEsol": 2.82, "RPBE": 2.78}}}, {"defect": "Br as an interstitial, or on a site beside an interstitial Rh atom", "searched": {"PET-MAD": {"starts": 273, "forms": 101, "paths": 848}, "r²SCAN": {"forms": 26, "paths": 13, "further_tops_looked_at": 45}}, "forms": [{"form": "A", "Br": {"height_A": -1.0, "neighbours_A": {"Rh": [2.51, 2.53, 2.54, 2.73, 2.75, 2.79, 2.8, 2.91, 2.92], "N": [3.09, 3.13, 3.19, 3.25]}, "next_atom_beyond_those_A": 3.68, "Voronoi_volume_A3": 15.8, "from_the_nearest_Rh_site_A": 0.09, "Bader_charge_e": -0.2}, "Rh_atom_farthest_off_a_site": {"height_A": 0.99, "neighbours_A": {"N": [2.01, 2.17, 2.18]}, "next_atom_beyond_those_A": 2.44, "Voronoi_volume_A3": 13.9, "from_the_nearest_Rh_site_A": 2.41}, "Br_to_that_A": 4.89, "host_atoms_well_off_their_sites": 2, "over_the_lowest_form_eV": {"r²SCAN": 0.0}}, {"form": "B", "Br": {"height_A": -0.62, "neighbours_A": {"Rh": [2.43, 2.52, 2.58, 2.93, 2.94, 3.0], "N": [2.8, 3.08]}, "next_atom_beyond_those_A": 3.11, "Voronoi_volume_A3": 17.1, "from_the_nearest_Rh_site_A": 0.56, "Bader_charge_e": -0.21, "moment_muB": -0.0}, "Rh_atom_farthest_off_a_site": {"height_A": 1.44, "neighbours_A": {"N": [2.14, 2.16, 2.17, 2.2]}, "next_atom_beyond_those_A": 2.49, "Voronoi_volume_A3": 13.5, "from_the_nearest_Rh_site_A": 2.7}, "Br_to_that_A": 4.7, "host_atoms_well_off_their_sites": 1, "over_the_lowest_form_eV": {"r²SCAN": 1.64}}, {"form": "C", "Br": {"height_A": -1.57, "neighbours_A": {"Rh": [2.24, 2.32, 2.42, 2.47, 2.51, 2.61, 2.83]}, "next_atom_beyond_those_A": 2.86, "Voronoi_volume_A3": 13.0, "from_the_nearest_Rh_site_A": 0.76, "Bader_charge_e": -0.14}, "Rh_atom_farthest_off_a_site": {"height_A": 0.36, "neighbours_A": {"N": [2.02, 2.13], "Br": [2.24]}, "next_atom_beyond_those_A": 2.48, "Voronoi_volume_A3": 12.8, "from_the_nearest_Rh_site_A": 1.49}, "Br_to_that_A": 2.24, "host_atoms_well_off_their_sites": 1, "over_the_lowest_form_eV": {"r²SCAN": 2.41}}], "lowest_form_over_the_lowest_state_of_Br_here_eV": {"r²SCAN": 0.67, "PBEsol": 0.58, "RPBE": 0.7}, "main_hops": [{"hop": 1, "between_forms": ["B", "C"], "atoms_that_move_A": [["Rh", 2.79], ["Br", 2.51], ["Rh", 2.31], ["Rh", 1.59]], "Br_at_the_top": {"height_A": -1.06, "neighbours_A": {"Rh": [2.3, 2.3, 2.32, 2.38, 2.68]}, "next_atom_beyond_those_A": 3.12, "Voronoi_volume_A3": 15.3, "Bader_charge_e": -0.11}, "top_over_its_two_ends_eV": {"r²SCAN": [2.06, 1.29]}, "top_over_the_lowest_form_eV": {"r²SCAN": 3.7}}], "lowest_route_along_[-101]": {"hops_in_a_repeat": 19, "repeat_A": {"[-101]": 6.72, "[1-21]": 11.64}, "highest_hop": 1, "migration_barrier_eV": {"r²SCAN": 3.7, "PBEsol": 4.0, "RPBE": 3.32}}, "lowest_route_along_[1-21]": {"hops_in_a_repeat": 19, "repeat_A": {"[-101]": 6.72, "[1-21]": 11.64}, "highest_hop": 1, "migration_barrier_eV": {"r²SCAN": 3.7, "PBEsol": 4.0, "RPBE": 3.32}}}], "result": {"in the perfect crystal": {"carried_in_r²SCAN_by": "Br in place of Rh, with one Rh vacancy", "activation_energy_eV": {"r²SCAN": 2.88, "PBEsol": 3.32, "RPBE": 2.72}}, "along [-101]": {"carried_in_r²SCAN_by": "Br in place of Rh, with one Rh vacancy", "activation_energy_eV": {"r²SCAN": 3.0, "PBEsol": 3.05, "RPBE": 2.78}}, "along [1-21]": {"carried_in_r²SCAN_by": "Br in place of Rh, with one Rh vacancy", "activation_energy_eV": {"r²SCAN": 3.0, "PBEsol": 3.05, "RPBE": 2.78}}, "segregation_energy_eV_negative_if_bound": {"r²SCAN": -2.19, "PBEsol": -2.01, "RPBE": -1.96}, "easiest_top_over_the_lowest_state_in_the_perfect_crystal_eV": {"r²SCAN": 0.81, "PBEsol": 1.03, "RPBE": 0.82}, "easiest_direction_less_the_perfect_crystal_eV": {"r²SCAN": 0.12, "PBEsol": -0.28, "RPBE": 0.06}, "agreement": "The methods disagree on the sign. In PBEsol the activation energy is lower along the interface. In r²SCAN and RPBE the activation energy is higher along the interface. They span 0.40 eV, or 143% of the largest.", "with_the_segregation_energy_counted": {"about": "That difference plus the segregation energy is the change in the activation energy of the flux of Br, while it's dilute and in equilibrium with the perfect crystal. A strongly bound one soon fills its sites, and then gains less.", "easiest_direction_less_the_perfect_crystal_eV": {"r²SCAN": -2.07, "PBEsol": -2.29, "RPBE": -1.9}, "agreement": "The methods agree on the sign. In r²SCAN, PBEsol and RPBE that flux has a lower activation energy along the interface. They span 0.39 eV, or 17% of the largest."}, "log10_rates": {"about": "The common logarithm of (kT/h) exp(−E/kT), per second, with that activation energy as E. The prefactor is assumed, and entropies and correlation are left out, so it may be off by a few powers of ten.", "at_100_C": {"easiest direction": {"r²SCAN": -27.6, "PBEsol": -28.3, "RPBE": -24.7, "spread": 3.6}, "perfect crystal": {"r²SCAN": -26.0, "PBEsol": -31.9, "RPBE": -23.8, "spread": 8.1}}, "at_400_C": {"easiest direction": {"r²SCAN": -9.3, "PBEsol": -9.7, "RPBE": -7.7, "spread": 2.0}, "perfect crystal": {"r²SCAN": -8.4, "PBEsol": -11.7, "RPBE": -7.2, "spread": 4.5}}}}, "structures": {"of": "Br in place of Rh, with one Rh vacancy, at the interface, relaxed in r²SCAN", "cell_A": [[13.4368, 0.0, 0.0], [-6.7184, 11.6366, 0.0], [0.0, 0.0, 22.7301]], "interface_at_z_A": 11.37, "symbols": "Si Si Si N N N N Si Si Si N N N N Si Si Si N N N N Si Si Si N N N N Si Si Si N N N N Si Si Si N N N N Rh Rh Rh Rh Rh Rh Rh Rh Rh Rh Rh Rh Rh Rh Rh Rh Rh Rh Rh Rh Rh Rh Rh Rh Rh Si Si Si N N N N Si Si Si N N N N Si Si Si N N N N Si Si Si N N N N Si Si Si N N N N Si Si Si N N N N Si Si Si N N N N Si Si Si N N N N Si Si Si N N N N Si Si Si N N N N Si Si Si N N N N Si Si Si N N N N Si Si Si N N N N Si Si Si N N N N Si Si Si N N N N Si Si Si N N N N Si Si Si N N N N Si Si Si N N N N Rh Rh Rh Rh Rh Rh Rh Rh Rh Rh Rh Rh Rh Rh Rh Rh Rh Rh Rh Rh Rh Rh Rh Rh Rh Rh Rh Rh Rh Rh Rh Rh Rh Rh Rh Rh Rh Rh Rh Rh Rh Rh Rh Rh Rh Rh Rh Rh Rh Rh Rh Rh Rh Rh Rh Rh Rh Rh Rh Rh Rh Rh Rh Rh Rh Rh Rh Rh Rh Rh Rh Rh Rh Rh Rh Rh Rh Rh Rh Rh Rh Rh Rh Rh Rh Rh Rh Rh Rh Rh Rh Rh Rh Rh Rh Rh Rh Rh Br", "lowest_form_A": [[5.54, 6.32, 21.01], [5.15, 9.35, 21.0], [2.75, 7.55, 20.96], [4.5, 7.74, 21.07], [11.21, 1.06, 20.9], [6.91, 1.42, 20.9], [2.03, 9.16, 20.9], [-1.2, 10.26, 21.0], [5.16, 1.6, 20.96], [-4.02, 11.43, 21.01], [-2.27, 11.63, 21.07], [4.49, 4.95, 20.89], [0.19, 5.29, 20.89], [2.04, 1.4, 20.89], [-1.2, 2.49, 20.96], [-1.53, 5.52, 21.01], [9.48, 3.67, 21.0], [-2.23, 3.91, 21.07], [-2.25, 8.87, 20.9], [6.88, 9.14, 20.9], [8.8, 5.27, 20.9], [7.87, 1.4, 22.33], [1.57, 10.0, 22.33], [10.71, 0.25, 22.33], [8.96, 0.0, 22.29], [2.17, 6.68, 22.28], [6.59, 6.1, 22.42], [4.6, 10.22, 22.42], [1.18, 5.32, 22.3], [1.52, 2.25, 22.3], [4.01, 4.08, 22.3], [2.24, 3.88, 22.2], [-4.73, 10.64, 22.42], [-0.17, 10.3, 22.42], [4.7, 2.54, 22.28], [7.78, 9.15, 22.37], [8.34, 6.04, 22.37], [-2.68, 8.09, 22.37], [-4.48, 7.76, 22.28], [9.01, 2.75, 22.42], [-0.16, 2.42, 22.28], [-1.86, 6.54, 22.42], [-5.71, 11.63, 1.37], [-0.47, 2.35, 1.54], [-1.8, 4.59, 1.66], [-3.11, 6.84, 1.65], [-4.36, 9.4, 1.65], [3.65, 0.03, 1.66], [2.27, 2.32, 1.72], [0.87, 4.64, 1.72], [-0.51, 6.89, 1.37], [-1.77, 9.26, 1.48], [-0.43, 11.61, 1.4], [4.92, 2.31, 1.54], [3.58, 4.69, 1.72], [2.26, 6.99, 1.54], [0.9, 9.22, 1.62], [8.96, 0.0, 1.68], [7.53, 2.38, 1.62], [6.22, 4.76, 1.37], [4.87, 7.02, 1.66], [3.6, 9.34, 1.4], [11.73, 0.05, 1.62], [10.27, 2.33, 1.4], [8.9, 4.66, 1.48], [7.47, 7.04, 1.65], [6.3, 9.36, 1.48], [5.57, 6.33, 12.31], [5.29, 9.45, 12.32], [2.8, 7.46, 12.36], [4.57, 7.81, 12.37], [10.98, 1.26, 12.28], [6.74, 1.39, 12.42], [2.05, 8.97, 12.41], [-1.21, 10.04, 12.34], [5.06, 1.54, 12.38], [-4.04, 11.35, 12.32], [-2.26, 11.49, 12.38], [4.47, 4.97, 12.28], [0.13, 5.27, 12.27], [2.06, 1.34, 12.28], [-1.27, 2.58, 12.33], [-1.59, 5.57, 12.32], [9.31, 3.63, 12.36], [11.06, 3.98, 12.38], [-2.29, 8.72, 12.34], [6.98, 9.21, 12.31], [8.6, 5.21, 12.27], [7.84, 1.37, 13.71], [1.53, 9.96, 13.68], [10.63, 0.22, 13.65], [8.9, -0.04, 13.64], [2.26, 6.61, 13.78], [6.49, 6.32, 13.78], [4.72, 10.3, 13.71], [1.17, 5.24, 13.68], [1.51, 2.24, 13.66], [3.93, 4.07, 13.68], [2.2, 3.84, 13.58], [-4.5, 10.55, 13.79], [-0.22, 10.13, 13.74], [4.6, 2.46, 13.78], [7.94, 9.14, 13.73], [8.2, 6.12, 13.7], [-2.79, 7.9, 13.75], [-4.51, 7.7, 13.69], [8.85, 2.81, 13.81], [-0.24, 2.43, 13.72], [-2.04, 6.34, 13.8], [5.48, 6.33, 15.19], [5.17, 9.38, 15.16], [2.71, 7.55, 15.18], [4.46, 7.76, 15.14], [11.16, 1.02, 15.14], [6.9, 1.4, 15.19], [1.99, 9.15, 15.17], [-1.22, 10.19, 15.18], [5.16, 1.6, 15.19], [-4.01, 11.44, 15.19], [4.46, -0.01, 15.16], [4.46, 4.9, 15.15], [0.2, 5.28, 15.15], [1.97, 1.4, 15.14], [-1.24, 2.43, 15.17], [-1.55, 5.46, 15.2], [9.41, 3.67, 15.21], [11.17, 3.85, 15.16], [-2.26, 8.78, 15.18], [6.92, 9.18, 15.17], [8.7, 5.28, 15.17], [7.9, 1.4, 16.61], [1.51, 10.02, 16.6], [10.68, 0.18, 16.59], [8.94, -0.01, 16.59], [2.21, 6.71, 16.62], [6.47, 6.31, 16.63], [4.7, 10.22, 16.61], [1.18, 5.28, 16.6], [1.51, 2.25, 16.58], [3.97, 4.06, 16.6], [2.22, 3.86, 16.58], [-4.51, 10.6, 16.64], [-0.24, 10.19, 16.62], [4.69, 2.46, 16.63], [7.9, 9.17, 16.61], [8.23, 6.14, 16.61], [-2.75, 7.94, 16.62], [-4.5, 7.75, 16.61], [8.93, 2.84, 16.65], [-0.25, 2.42, 16.6], [-2.02, 6.33, 16.64], [5.51, 6.33, 18.08], [5.17, 9.36, 18.07], [2.72, 7.56, 18.06], [4.47, 7.75, 18.08], [11.2, 1.02, 18.03], [6.93, 1.43, 18.06], [1.99, 9.16, 18.04], [-1.21, 10.21, 18.08], [5.17, 1.6, 18.07], [-4.0, 11.44, 18.08], [4.46, -0.01, 18.09], [4.48, 4.9, 18.04], [0.21, 5.31, 18.04], [1.98, 1.4, 18.04], [-1.22, 2.45, 18.06], [-1.54, 5.49, 18.09], [9.44, 3.68, 18.08], [-2.25, 3.88, 18.09], [-2.24, 8.78, 18.06], [6.92, 9.19, 18.05], [8.71, 5.28, 18.05], [7.92, 1.42, 19.48], [1.52, 10.03, 19.48], [10.7, 0.18, 19.48], [8.95, -0.0, 19.51], [2.23, 6.72, 19.5], [6.5, 6.32, 19.53], [4.69, 10.21, 19.52], [1.2, 5.3, 19.48], [1.52, 2.26, 19.47], [3.98, 4.06, 19.48], [2.23, 3.88, 19.49], [-4.51, 10.6, 19.54], [-0.23, 10.22, 19.52], [4.7, 2.46, 19.5], [7.9, 9.17, 19.49], [8.25, 6.14, 19.49], [-2.74, 7.96, 19.5], [-4.49, 7.76, 19.52], [8.96, 2.84, 19.53], [-0.23, 2.45, 19.49], [-2.01, 6.36, 19.54], [-4.46, 10.88, 3.79], [0.89, 1.54, 3.77], [-0.47, 3.84, 3.83], [-1.77, 6.2, 3.79], [-3.09, 8.52, 3.75], [-1.76, 10.87, 3.8], [3.65, 1.55, 3.83], [2.26, 3.88, 3.87], [0.9, 6.23, 3.76], [-0.45, 8.53, 3.8], [0.89, 10.86, 3.8], [6.3, 1.54, 3.69], [4.96, 3.88, 3.77], [3.57, 6.26, 3.83], [2.26, 8.57, 3.68], [3.6, 10.87, 3.8], [8.97, 1.57, 3.8], [7.62, 3.89, 3.81], [6.27, 6.21, 3.79], [4.92, 8.56, 3.79], [6.3, 10.87, 3.79], [11.63, 1.56, 3.68], [10.3, 3.86, 3.8], [8.94, 6.19, 3.75], [7.62, 8.57, 3.75], [-3.11, 10.09, 5.96], [2.24, 0.79, 5.95], [0.9, 3.11, 6.0], [-0.41, 5.44, 5.94], [-1.77, 7.76, 5.96], [-0.44, 10.1, 6.0], [4.97, 0.8, 5.97], [3.61, 3.08, 6.02], [2.27, 5.45, 6.01], [0.92, 7.77, 5.95], [2.24, 10.08, 5.94], [7.63, 0.8, 5.96], [6.3, 3.09, 5.99], [4.94, 5.41, 5.95], [3.58, 7.78, 5.98], [4.94, 10.08, 5.99], [10.33, 0.78, 5.98], [8.98, 3.11, 6.02], [7.62, 5.43, 5.97], [6.29, 7.77, 5.96], [-5.81, 10.1, 5.96], [12.99, 0.79, 5.96], [11.66, 3.08, 5.99], [10.31, 5.44, 5.96], [-4.46, 7.77, 5.89], [-1.78, 9.35, 8.19], [3.58, 0.04, 8.1], [2.25, 2.33, 8.16], [0.93, 4.68, 8.16], [-0.4, 7.01, 8.12], [0.88, 9.3, 8.15], [6.29, 0.06, 8.16], [4.96, 2.34, 8.29], [3.61, 4.65, 8.15], [2.26, 6.97, 8.27], [3.56, 9.3, 8.15], [8.98, 0.0, 8.11], [7.69, 2.36, 8.25], [6.3, 4.63, 8.14], [4.93, 6.95, 8.1], [6.27, 9.29, 8.19], [4.95, 11.6, 8.18], [10.37, 2.33, 8.18], [9.02, 4.68, 8.17], [7.67, 7.02, 8.13], [-4.46, 9.27, 8.13], [0.88, 0.02, 8.12], [-0.39, 2.34, 8.25], [-1.72, 4.7, 8.09], [-3.16, 7.02, 8.14], [-0.48, 8.63, 10.39], [-1.84, 11.0, 10.3], [3.61, 1.7, 10.49], [2.28, 3.88, 10.29], [0.85, 6.25, 10.52], [2.16, 8.65, 10.36], [6.5, 1.59, 10.4], [5.02, 3.94, 10.51], [3.51, 6.1, 10.5], [4.85, 8.46, 10.28], [9.25, 1.82, 10.79], [7.7, 3.99, 10.42], [6.35, 6.22, 10.19], [7.6, 8.52, 10.47], [6.26, 10.79, 10.4], [11.78, 1.45, 10.32], [10.55, 3.97, 10.27], [9.02, 6.22, 10.47], [-3.13, 8.58, 10.47], [-4.53, 10.8, 10.18], [0.98, 1.49, 10.48], [-0.25, 3.86, 10.52], [-1.77, 6.34, 10.2], [1.87, 11.12, 10.46]], "top_of_the_easiest_route_A": [[5.54, 6.32, 21.01], [5.15, 9.35, 21.0], [2.75, 7.55, 20.96], [4.5, 7.74, 21.07], [11.21, 1.06, 20.9], [6.91, 1.42, 20.9], [2.03, 9.16, 20.9], [-1.2, 10.26, 21.0], [5.16, 1.6, 20.96], [-4.02, 11.43, 21.01], [-2.27, 11.63, 21.07], [4.49, 4.95, 20.89], [0.19, 5.29, 20.89], [2.04, 1.4, 20.89], [-1.2, 2.49, 20.96], [-1.53, 5.52, 21.01], [9.48, 3.67, 21.0], [-2.23, 3.91, 21.07], [-2.25, 8.87, 20.9], [6.88, 9.14, 20.9], [8.8, 5.27, 20.9], [7.87, 1.4, 22.33], [1.57, 10.0, 22.33], [10.71, 0.25, 22.33], [8.96, 0.0, 22.29], [2.17, 6.68, 22.28], [6.59, 6.1, 22.42], [4.6, 10.22, 22.42], [1.18, 5.32, 22.3], [1.52, 2.25, 22.3], [4.01, 4.08, 22.3], [2.24, 3.88, 22.2], [-4.73, 10.64, 22.42], [-0.17, 10.3, 22.42], [4.7, 2.54, 22.28], [7.78, 9.15, 22.37], [8.34, 6.04, 22.37], [-2.68, 8.09, 22.37], [-4.48, 7.76, 22.28], [9.01, 2.75, 22.42], [-0.16, 2.42, 22.28], [-1.86, 6.54, 22.42], [-5.71, 11.63, 1.37], [-0.47, 2.35, 1.54], [-1.8, 4.59, 1.66], [-3.11, 6.84, 1.65], [-4.36, 9.4, 1.65], [3.65, 0.03, 1.66], [2.27, 2.32, 1.72], [0.87, 4.64, 1.72], [-0.51, 6.89, 1.37], [-1.77, 9.26, 1.48], [-0.43, 11.61, 1.4], [4.92, 2.31, 1.54], [3.58, 4.69, 1.72], [2.26, 6.99, 1.54], [0.9, 9.22, 1.62], [8.96, 0.0, 1.68], [7.53, 2.38, 1.62], [6.22, 4.76, 1.37], [4.87, 7.02, 1.66], [3.6, 9.34, 1.4], [11.73, 0.05, 1.62], [10.27, 2.33, 1.4], [8.9, 4.66, 1.48], [7.47, 7.04, 1.65], [6.3, 9.36, 1.48], [5.52, 6.37, 12.31], [5.07, 9.57, 12.36], [2.76, 7.53, 12.35], [4.53, 7.86, 12.38], [11.1, 1.29, 12.4], [6.71, 1.48, 12.4], [2.08, 9.1, 12.37], [-1.26, 10.11, 12.4], [5.03, 1.65, 12.36], [-4.06, 11.4, 12.33], [-2.28, 11.58, 12.37], [4.43, 5.0, 12.26], [-0.06, 5.4, 12.14], [1.97, 1.35, 12.32], [-1.27, 2.65, 12.38], [-1.83, 5.76, 12.18], [9.29, 3.66, 12.35], [11.03, 4.03, 12.35], [-2.36, 8.86, 12.49], [6.76, 9.63, 12.38], [8.57, 5.24, 12.27], [7.8, 1.42, 13.69], [1.51, 10.04, 13.67], [10.59, 0.3, 13.7], [8.86, 0.04, 13.62], [2.16, 6.68, 13.73], [6.43, 6.34, 13.77], [4.53, 10.32, 13.81], [1.04, 5.32, 13.58], [1.46, 2.3, 13.67], [3.85, 4.13, 13.67], [2.11, 3.93, 13.51], [-4.52, 10.6, 13.8], [-0.24, 10.19, 13.77], [4.53, 2.52, 13.78], [7.79, 9.28, 13.69], [8.14, 6.18, 13.69], [-2.91, 7.99, 13.8], [-4.65, 7.8, 13.65], [8.84, 2.83, 13.78], [-0.26, 2.54, 13.78], [-2.19, 6.4, 13.78], [5.43, 6.36, 15.19], [5.09, 9.41, 15.19], [2.64, 7.59, 15.16], [4.39, 7.79, 15.14], [11.12, 1.08, 15.19], [6.86, 1.46, 15.18], [1.94, 9.19, 15.16], [-1.26, 10.23, 15.2], [5.11, 1.65, 15.18], [-4.04, 11.48, 15.2], [4.43, 0.03, 15.16], [4.39, 4.94, 15.14], [0.13, 5.36, 15.1], [1.94, 1.45, 15.14], [-1.27, 2.49, 15.2], [-1.62, 5.52, 15.16], [9.37, 3.71, 15.19], [11.12, 3.9, 15.16], [-2.32, 8.83, 15.23], [6.85, 9.24, 15.17], [8.65, 5.32, 15.15], [7.86, 1.44, 16.6], [1.48, 10.04, 16.6], [10.64, 0.21, 16.61], [8.9, 0.02, 16.59], [2.16, 6.74, 16.6], [6.43, 6.34, 16.62], [4.64, 10.24, 16.65], [1.13, 5.32, 16.55], [1.47, 2.29, 16.59], [3.92, 4.09, 16.59], [2.17, 3.9, 16.56], [-4.55, 10.63, 16.63], [-0.27, 10.22, 16.63], [4.65, 2.49, 16.63], [7.85, 9.2, 16.6], [8.19, 6.17, 16.6], [-2.79, 7.97, 16.65], [-4.54, 7.78, 16.61], [8.89, 2.87, 16.63], [-0.28, 2.47, 16.62], [-2.07, 6.36, 16.64], [5.48, 6.35, 18.08], [5.15, 9.38, 18.08], [2.69, 7.58, 18.05], [4.44, 7.77, 18.08], [11.18, 1.04, 18.06], [6.9, 1.45, 18.05], [1.96, 9.18, 18.04], [-1.24, 10.23, 18.09], [5.15, 1.62, 18.06], [-4.03, 11.46, 18.08], [4.44, 0.01, 18.09], [4.45, 4.92, 18.04], [0.18, 5.34, 18.02], [1.96, 1.43, 18.03], [-1.24, 2.48, 18.07], [-1.57, 5.5, 18.08], [9.41, 3.7, 18.07], [-2.28, 3.89, 18.09], [-2.26, 8.8, 18.08], [6.9, 9.21, 18.06], [8.68, 5.3, 18.04], [7.91, 1.43, 19.48], [1.51, 10.03, 19.48], [10.69, 0.19, 19.49], [8.94, 0.01, 19.51], [2.21, 6.74, 19.49], [6.49, 6.32, 19.52], [4.68, 10.22, 19.54], [1.18, 5.31, 19.46], [1.51, 2.27, 19.48], [3.97, 4.07, 19.48], [2.22, 3.89, 19.48], [-4.52, 10.61, 19.53], [-0.24, 10.23, 19.52], [4.69, 2.47, 19.5], [7.89, 9.18, 19.49], [8.24, 6.15, 19.49], [-2.75, 7.96, 19.51], [-4.5, 7.76, 19.52], [8.94, 2.85, 19.52], [-0.24, 2.46, 19.49], [-2.02, 6.36, 19.54], [-4.44, 10.87, 3.79], [0.92, 1.52, 3.77], [-0.44, 3.82, 3.83], [-1.75, 6.18, 3.8], [-3.07, 8.51, 3.74], [-1.75, 10.86, 3.8], [3.66, 1.55, 3.82], [2.26, 3.86, 3.88], [0.91, 6.21, 3.76], [-0.43, 8.5, 3.8], [0.91, 10.85, 3.79], [6.31, 1.53, 3.7], [4.98, 3.87, 3.76], [3.59, 6.23, 3.83], [2.27, 8.54, 3.69], [3.64, 10.84, 3.78], [8.99, 1.56, 3.8], [7.64, 3.87, 3.83], [6.29, 6.18, 3.79], [4.95, 8.53, 3.79], [6.33, 10.86, 3.8], [11.66, 1.55, 3.7], [10.33, 3.84, 3.81], [8.96, 6.16, 3.74], [7.65, 8.55, 3.75], [-3.07, 10.05, 5.96], [2.28, 0.76, 5.96], [0.92, 3.09, 6.02], [-0.39, 5.42, 5.97], [-1.73, 7.73, 5.98], [-0.4, 10.07, 5.96], [5.01, 0.77, 5.98], [3.64, 3.07, 6.02], [2.3, 5.43, 6.01], [0.95, 7.74, 5.97], [2.29, 10.07, 5.93], [7.67, 0.78, 5.95], [6.33, 3.07, 6.0], [4.97, 5.39, 5.96], [3.62, 7.76, 5.98], [4.98, 10.07, 5.97], [10.36, 0.74, 5.93], [9.02, 3.09, 6.01], [7.66, 5.41, 5.99], [6.32, 7.75, 5.95], [-5.76, 10.07, 5.97], [13.03, 0.75, 6.0], [11.7, 3.05, 6.0], [10.36, 5.4, 5.98], [-4.41, 7.72, 5.87], [-1.73, 9.31, 8.19], [3.64, -0.01, 8.11], [2.29, 2.29, 8.16], [0.96, 4.64, 8.18], [-0.4, 6.96, 8.16], [0.96, 9.32, 8.09], [6.36, 0.02, 8.16], [5.02, 2.32, 8.24], [3.65, 4.62, 8.16], [2.29, 6.95, 8.25], [3.63, 9.28, 8.13], [9.05, -0.01, 8.12], [7.74, 2.36, 8.24], [6.34, 4.61, 8.15], [4.99, 6.92, 8.1], [6.31, 9.26, 8.16], [5.02, 11.56, 8.2], [10.41, 2.27, 8.16], [9.08, 4.64, 8.21], [7.73, 6.95, 8.07], [-4.38, 9.25, 8.05], [0.93, -0.04, 8.17], [-0.36, 2.29, 8.29], [-1.68, 4.66, 8.15], [-3.04, 6.96, 8.2], [-0.24, 8.58, 10.24], [-1.7, 10.94, 10.32], [3.69, 1.64, 10.39], [2.32, 3.81, 10.31], [0.89, 6.18, 10.42], [2.25, 8.59, 10.32], [1.02, 10.88, 10.27], [6.52, 1.57, 10.38], [5.06, 3.91, 10.54], [3.52, 6.05, 10.51], [4.87, 8.37, 10.27], [3.73, 10.75, 10.4], [9.16, 1.49, 10.38], [7.79, 3.92, 10.53], [6.38, 6.21, 10.22], [6.46, 10.62, 10.51], [11.82, 1.31, 10.43], [10.59, 3.72, 10.28], [9.54, 5.96, 10.54], [-4.39, 10.72, 10.2], [1.07, 1.43, 10.47], [-0.23, 3.8, 10.54], [-2.46, 7.98, 10.69], [8.21, 8.09, 10.46]]}, "run_times": ["search for forms and paths on the learned potential PET-MAD, 41 runs (107 to 294 atoms): 2 to 10,013 s each on 8 vCPUs (AMD EPYC, AMD EPYC 9755, Intel Xeon).", "search for forms and paths on the learned potential PET-MAD, 3 runs (292 to 294 atoms): 150 to 21,630 s each on 16 vCPUs (AMD EPYC, AMD EPYC 9755).", "force constants on the learned potential PET-MAD, from which DFT's optimiser starts, 29 runs (292 to 294 atoms): 99 to 783 s each on 8 vCPUs (AMD EPYC, AMD EPYC 9755, Intel Xeon).", "r²SCAN relaxations of forms, paths and saddles in the DFT code, 41 runs (292 to 294 atoms): 12 to 231 s each on one H100.", "r²SCAN single point, with a search for lower electronic states, in the DFT code, 17 runs (107 to 294 atoms): 36 to 153 s each on one H100.", "PBEsol stresses of the perfect crystal, for its lattice, in the DFT code (1 atoms): 6 s on 16 vCPUs (AMD EPYC).", "PBEsol single point, with a search for lower electronic states, in the DFT code, 8 runs (107 to 294 atoms): 24 to 57 s each on one H100.", "RPBE stresses of the perfect crystal, for its lattice, in the DFT code (1 atoms): 5 s on 16 vCPUs (AMD EPYC).", "RPBE single point, with a search for lower electronic states, in the DFT code, 8 runs (107 to 294 atoms): 22 to 67 s each on one H100.", "r²SCAN single point, with a search for lower electronic states, in the DFT code (293 atoms): 112 s on one H200.", "PBEsol single point, with a search for lower electronic states, in the DFT code, 2 runs (108 to 293 atoms): 21 to 47 s each on one H200.", "RPBE single point, with a search for lower electronic states, in the DFT code, 2 runs (108 to 293 atoms): 22 to 56 s each on one H200.", "r²SCAN relaxations of forms, paths and saddles in the DFT code, 5 runs (107 to 108 atoms): 307 to 1,245 s each on 8 vCPUs (AMD EPYC 9755)."]}